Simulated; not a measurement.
{"material": "amorphous As₂₇Si₆Te₄₉S₁₈", "family": "infrared chalcogenide glasses", "design": {"base": "Te", "second": "As", "second_percent": 27, "third": "Si", "third_percent": 6, "fourth": "S", "fourth_percent": 18}, "nominal_atomic_percent": {"As": 27.0, "S": 18.0, "Si": 6.0, "Te": 49.0}, "method": "One cell of this glass, which learned potentials quenched from the melt and DFT then relaxed. One cell's values scatter about the glass's. The melts were cooled under a load, which was chosen to bring six trial glasses near their measured densities. So fast a quench leaves more disorder than a real glass has, and the composition may really crystallise or unmix. VASP then calculated the cells in r²SCAN+rVV10 at one k-point, without spin. A cell counts as relaxed if no force is over 0.15 eV/Å. A learned potential proposes how the ions follow a strain or a field, and directions in which it slides are pinned. That can leave one cell's modulus a fifth too high. The moduli are Voigt's averages, an upper bound. Neighbours are counted within 0.4 Å of the sum of their covalent radii but not across four-membered rings, and their means are over the atoms. The mean bond length averages each kind of bond's median. The formation energy is from the elements' crystals and molecules, whose runs had their own cutoff and k-meshes, with no correction. The electrons' responses are plain r²SCAN's. The spectrum is of independent electrons on a finer mesh, with the empty bands raised by HSE06's shift. Tauc's line is fitted where α is 100,000 to 400,000 per cm. The index is at 1550 nm, from that spectrum alone. The index leaves out the defects' absorption, below the Tauc gap or under 0.25 eV in r²SCAN. A nearly gapless cell's index can be a fifth from the others'.", "check_against_measurements": {"summary": "Against measurements on chalcogenide films and glasses, this method's mean error, and its root-mean-square error in a change, were: density 3% low and 4% (32 cases, and 1 with no value); Young's modulus 14% low and 20% (32 cases); index 7% high and 11% (18 cases); dielectric constant κ 4% high and 24% (8 cases, and 2 with no value); Tauc gap 22% low and 29% (27 cases). Over amorphous materials of all sorts, they were 1% high and 2% for 50 bond lengths, and 1% high and 13% for 53 coordination numbers. Between like materials the Tauc gap did no better than predicting no change. There were too few cases to judge dielectric constant κ. No formation energy or thermal conductivity was compared.", "properties": {"density": {"bar": "met", "least_change_taken_as_resolved": "10%"}, "Young's modulus": {"bar": "missed, with an error in a change of 20%, against a bar of 13% and 44% for predicting no change", "least_change_taken_as_resolved": "22%"}, "refractive index": {"bar": "missed, with an error in a change of 11%, against a bar of 3.5% and 22% for predicting no change", "least_change_taken_as_resolved": "13%"}, "mean bond length": {"bar": "missed, with an error in a change of 2.7% among films, against a bar of 2% and 22% for predicting no change", "least_change_taken_as_resolved": "4%"}, "mean coordination number": {"bar": "missed, with an error in a change of 13% (15% among films), against a bar of 10% and 69% for predicting no change", "least_change_taken_as_resolved": "17%"}}, "failed": {"Tauc gap, between like materials": "an error in a change of 29%, against a bar of 9% and 24% for predicting no change"}}, "atoms_in_the_cell": {"As": 28, "S": 18, "Si": 6, "Te": 50}, "density_g_per_cm3": 4.872, "youngs_modulus_gpa": 22.57, "mean_coordination": 2.529, "mean_bond_length_angstrom": 2.572, "formation_energy_ev_per_atom": -0.019, "bulk_modulus_gpa": 18.033, "shear_modulus_gpa": 8.738, "failures": [], "structure_from_the_learned_potential": {"cubic_cell_side_angstrom": 14.689, "positions_angstrom": {"As": [[9.825, 3.362, 2.019], [9.432, 13.01, 14.128], [0.311, 10.233, 0.501], [11.887, 13.201, 4.164], [2.358, 0.82, 2.305], [3.819, 2.147, 9.636], [10.174, 2.66, 9.298], [10.441, 6.599, 11.661], [7.323, 9.984, 0.067], [8.621, 11.032, 12.945], [1.316, 1.678, 6.451], [12.384, 3.737, 9.186], [3.359, 1.833, 12.037], [0.87, 5.477, 7.62], [6.665, 12.08, 11.784], [11.525, 14.224, 7.611], [11.519, 4.771, 12.938], [4.595, 4.451, 10.066], [4.969, 7.795, 13.677], [5.777, 14.282, 3.529], [1.35, 11.279, 8.549], [10.85, 6.409, 3.591], [10.034, 4.864, 5.368], [2.264, 13.544, 14.051], [8.781, 4.61, 8.678], [3.57, 9.945, 10.892], [2.794, 7.815, 2.952], [2.832, 5.318, 0.03]], "S": [[10.405, 0.142, 3.49], [2.105, 7.315, 0.836], [7.211, 8.067, 13.572], [13.0, 14.179, 5.907], [10.115, 12.191, 5.263], [1.606, 13.341, 7.571], [4.419, 11.885, 5.805], [7.798, 11.606, 7.14], [7.342, 14.625, 5.228], [11.563, 10.502, 8.205], [14.283, 12.026, 9.815], [5.573, 9.51, 8.14], [1.861, 0.967, 0.109], [11.587, 10.484, 11.441], [8.616, 9.393, 9.897], [12.567, 3.423, 11.442], [4.985, 13.076, 8.773], [5.051, 5.618, 14.35]], "Si": [[5.692, 11.54, 7.473], [3.667, 13.462, 7.095], [8.858, 13.537, 4.188], [12.99, 10.327, 9.821], [10.209, 10.877, 9.856], [7.716, 9.632, 7.981]], "Te": [[9.995, 1.672, 6.846], [6.833, 2.955, 8.243], [12.03, 3.148, 5.438], [2.454, 5.604, 11.228], [2.687, 7.373, 7.335], [13.628, 6.224, 13.832], [14.564, 1.71, 3.142], [13.418, 6.695, 6.682], [1.137, 3.267, 12.119], [4.672, 5.39, 7.585], [2.018, 14.34, 11.511], [13.01, 0.766, 9.311], [5.937, 1.703, 1.901], [7.378, 12.441, 2.488], [1.332, 9.289, 12.091], [1.038, 11.622, 4.548], [4.473, 9.725, 2.303], [9.165, 5.355, 0.456], [6.156, 8.848, 4.39], [6.898, 1.343, 11.075], [8.15, 3.626, 4.029], [9.278, 9.319, 1.736], [2.638, 12.928, 2.383], [9.166, 13.164, 10.044], [8.089, 5.459, 11.129], [13.454, 5.617, 3.892], [14.497, 12.454, 13.812], [8.126, 3.233, 13.103], [14.293, 8.154, 10.186], [1.491, 4.093, 5.441], [8.359, 7.697, 6.484], [10.833, 14.227, 12.207], [13.923, 4.27, 1.178], [1.264, 2.292, 9.029], [3.022, 4.058, 2.331], [13.421, 14.43, 1.485], [7.632, 7.192, 2.576], [12.64, 9.111, 0.022], [8.531, 1.339, 0.808], [4.579, 5.937, 3.569], [0.165, 9.846, 6.686], [13.937, 10.229, 2.909], [4.875, 7.646, 11.003], [11.524, 6.472, 9.27], [6.325, 14.241, 13.233], [11.885, 1.257, 14.458], [3.879, 1.046, 6.055], [11.281, 11.732, 0.853], [4.456, 11.035, 13.091], [10.745, 8.49, 5.234]]}}, "structure_relaxed_by_dft": {"cubic_cell_side_angstrom": 14.649, "positions_angstrom": {"As": [[10.037, 3.394, 1.896], [9.268, 13.026, 13.925], [0.361, 9.753, 0.812], [12.001, 13.425, 4.307], [2.023, 0.857, 2.26], [3.941, 2.02, 9.683], [10.185, 2.865, 9.409], [10.566, 6.812, 11.54], [7.28, 9.92, 14.57], [8.516, 10.98, 12.712], [1.286, 1.941, 6.608], [12.473, 3.68, 8.971], [3.515, 1.781, 12.107], [0.463, 5.772, 7.545], [6.473, 11.95, 11.65], [11.479, 14.361, 7.742], [11.731, 4.805, 12.578], [5.077, 4.253, 9.75], [5.076, 7.35, 14.204], [5.883, 14.415, 3.392], [1.467, 11.554, 8.871], [10.69, 6.517, 3.476], [9.956, 4.946, 5.284], [2.249, 13.474, 14.007], [8.836, 4.81, 8.636], [3.324, 9.68, 11.119], [2.6, 7.131, 3.009], [3.453, 4.324, 0.576]], "S": [[10.54, 0.427, 3.574], [2.377, 6.296, 0.864], [7.089, 8.007, 13.326], [13.028, 14.363, 6.098], [10.177, 12.427, 5.311], [1.507, 13.501, 7.628], [4.211, 11.994, 5.791], [7.589, 11.556, 6.875], [7.347, 0.11, 5.142], [11.527, 10.653, 8.018], [14.2, 11.972, 10.02], [5.405, 9.595, 8.217], [1.415, 0.82, 0.042], [11.428, 10.502, 11.23], [8.58, 9.358, 9.624], [13.296, 4.218, 10.997], [4.928, 13.169, 8.72], [5.466, 5.123, 14.416]], "Si": [[5.52, 11.587, 7.416], [3.555, 13.586, 7.105], [8.965, 13.757, 4.158], [12.896, 10.29, 9.639], [10.099, 10.92, 9.619], [7.517, 9.641, 7.812]], "Te": [[10.054, 1.855, 6.956], [6.942, 3.037, 8.196], [12.138, 3.46, 5.387], [2.36, 5.566, 10.612], [2.662, 7.343, 7.656], [13.717, 5.995, 13.977], [14.335, 1.454, 3.305], [13.28, 7.217, 6.304], [1.784, 3.795, 12.642], [4.58, 5.306, 7.387], [1.854, 14.47, 11.542], [12.995, 0.966, 9.454], [6.243, 1.838, 1.685], [7.56, 12.644, 2.382], [1.093, 9.115, 12.304], [0.651, 11.479, 4.727], [3.61, 9.495, 2.422], [9.382, 5.405, 0.336], [5.876, 9.1, 4.033], [6.974, 1.307, 11.182], [8.241, 3.577, 3.82], [9.301, 9.125, 1.379], [2.299, 12.942, 2.567], [8.918, 13.121, 9.829], [8.184, 5.631, 11.079], [13.346, 5.65, 3.754], [0.009, 11.835, 13.639], [8.391, 3.262, 13.015], [13.774, 7.916, 10.183], [1.263, 4.342, 5.492], [8.032, 7.764, 6.184], [10.735, 14.143, 11.974], [13.906, 3.686, 1.532], [1.466, 2.709, 9.157], [3.772, 3.537, 3.211], [13.241, 13.655, 0.903], [7.316, 7.344, 2.356], [12.739, 8.588, 0.013], [8.831, 1.345, 0.625], [4.833, 6.015, 3.91], [0.317, 9.846, 7.172], [13.687, 9.848, 3.099], [4.513, 7.281, 11.485], [11.405, 6.744, 9.016], [6.117, 14.113, 13.114], [12.152, 1.013, 14.064], [3.809, 1.245, 6.098], [11.061, 11.789, 0.937], [4.415, 10.894, 13.151], [10.44, 8.689, 5.01]]}}, "run_times": ["melt and quench on a learned NEP in LAMMPS, and an anneal on PET-MAD-S 1.6, 6 runs (98 to 102 atoms): 808 to 1,029 s each on 4 vCPUs (AMD EPYC, Intel Xeon).", "r²SCAN+rVV10 relaxation in VASP, 6 runs (98 to 102 atoms): 920 to 2,287 s each on 16 vCPUs (AMD EPYC, Intel Xeon).", "r²SCAN response to a field in VASP (98 atoms): 4,216 s on 16 vCPUs (Intel Xeon).", "r²SCAN+rVV10 elastic constants in VASP, 6 runs (98 to 102 atoms): 1,023 to 2,047 s each on 16 vCPUs (AMD EPYC, Intel Xeon).", "HSE06 levels in VASP, 4 runs (98 to 102 atoms): 151 to 260 s each on 16 vCPUs (AMD EPYC, Intel Xeon).", "r²SCAN optical spectrum in VASP, 4 runs (98 to 102 atoms): 485 to 958 s each on 16 vCPUs (AMD EPYC, Intel Xeon).", "r²SCAN response to a field in VASP, with no result, 3 runs: 151 to 187 s each on 16 vCPUs (AMD EPYC)."]}